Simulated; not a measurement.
{"formula": "BaMo0.25Nb0.75O3", "space_group": "Pm-3m", "property": "random alloy", "of": {"alloy": "BaMo1-xNbxO3", "x": 0.75}, "method": {"name": "r²SCAN+U (U = 2.7 eV on Mo) on a special quasirandom cell of 80 atoms, at 0 K and without the entropy of mixing", "program": "The DFT code, and icet 4.0 for the arrangement", "known_error": "We have no test on such alloys, and in our tests on eight alloys of two metals, the mixing energy missed the measured or fitted one by 17 meV per atom on average, and by 48 in Cu–Au."}, "notes": ["In our tests two codes' mixing energies differed by up to 1.3 meV per atom, which here would be 0.03 eV in the interaction parameter.", "r²SCAN+U can choose the wrong magnetic order for an end member, or give one to a crystal that really has none.", "The cell holds only 4 Mo atoms, so it is a rough stand-in for a random alloy.", "The distances are means over each shared site's 6 nearest atoms.", "The formation energy is relative to bcc Ba, bcc Nb, Mo's fitted energy and O₂'s fitted energy.", "Our list of phases has no other structure of this formula, so none was compared."], "caution": "Some of these results are doubtful; see the notes after them.", "values": {"mixing_energy_meV_per_atom": -49.9, "interaction_parameter_eV_per_shared_site": -1.332, "formation_energy_eV_per_atom": -3.11, "net_spin_moment_μB_per_atom": null, "mean_sizes_of_spin_moments_in_atomic_spheres_μB": {"Nb": 0.09, "Mo": 1.54}, "density_g_per_cm3": 6.68, "volume_Å3_per_atom": 13.87, "volume_above_vegards_law_percent": 1.1, "mean_nearest_neighbour_distances_Å": {"Mo–O": 2.11, "Nb–O": 2.04}}, "structure": {"cell": {"a": 4.109}, "sites": [["Ba", "1a", 0, 0, 0], [{"Mo": 0.25, "Nb": 0.75}, "1b", 0.5, 0.5, 0.5], ["O", "3c", 0, 0.5, 0.5]], "relaxed_in": "r²SCAN+U", "starting_structure": "one between the relaxed BaMoO3 and BaNbO3, both begun in the structure of BaMoO3, which is a calculated one from the Materials Project"}, "ground_state": {"method": "r²SCAN+U", "program": "dft", "energy_above_hull_meV_per_atom": 39}, "notes_on_the_results": {"notes": ["By a learned potential, BaMoO3 would distort in this structure and gain 3 meV per atom. Its energy and volume leave that out, while the alloy's cell was free to distort, so the mixing energy may be too low, and the departure from Vegard's law may be the distortion's.", "Among measured and predicted phases the hull is of Ba5Nb4O15 (P-3m1), Ba2NbMoO6 (Fm-3m) and Mo, and lies 89 meV per atom below the end members in this structure, from which the mixing energy is taken.", "The mixing energy takes the end members on their usual meshes, and would be −50.5 meV per atom with them on the cell's own k-points. In our tests on small cells of metals, the k-points left errors of up to 4 meV per atom in the mixing energy.", "The cell's spins were started in the antiferromagnetic order that was found for BaMoO3, with its ions' orbitals filled as in the end members. No other start was tried, so a lower state may exist, and a real alloy's spins may be disordered. The mixing energy is taken from each end member's own lowest state, which for BaNbO3 has no moments.", "The cell comes out as a metal with its U, which suits insulators: a U favours moments, and an order of charges or orbitals that would open a gap can be missed.", "The structure is the supercell's average, in BaMoO3's symmetry, and the atoms lie up to 0.11 Å from its sites. A learned potential took the relaxation's first steps, and DFT finished it.", "The lowest calculated mixture of competing phases rests on the fitted energy of Mo, with which that metal's compounds are usually off by 0.1 eV for each of its atoms, and seldom by over 0.3. Alloys and other metal-rich compounds of Mo are left out in r²SCAN+U, and one of them might lower the mixture.", "The cell's net moment of 0.02 μB per atom doesn't count as a value, since it may depend on this one arrangement, and on how its spins were started."]}, "run_times": {"this_property": ["r²SCAN+U single point, 50 runs: from 2 s (5 atoms, 500 k-points, light settings) to 3.6 min (10 atoms, 64 k-points, spin-polarised) on 4 vCPUs, summing to 23 min.", "r²SCAN+U single point, 3 runs (spin-polarised): from 13 s to 80 s (both of those: 20 atoms, 128 k-points, light settings) on 16 vCPUs, summing to 1.8 min.", "r²SCAN+U single point (80 atoms, 108 k-points, spin-polarised): 13 min on 32 vCPUs (AMD EPYC).", "r²SCAN+U search for the lowest filling of the orbitals, 6 runs (spin-polarised, light settings): from 5 s to 82 s (both of those: 10 atoms, 16 k-points) on 4 vCPUs, summing to 4.5 min.", "r²SCAN+U relaxation, 2 runs (5 atoms, spin-polarised): 25 s (9×9×9 k-mesh, 5 steps) and 45 s (588 k-points, 6 steps) on 4 vCPUs.", "r²SCAN+U relaxation, 9 runs (10 atoms, spin-polarised): from 26 s (648 k-points, 4 steps) to 4.1 min (300 k-points, 11 steps) on 16 vCPUs, summing to 17 min.", "r²SCAN+U relaxation (80 atoms, 60 k-points, spin-polarised, 5 steps): 44 min on 32 vCPUs (AMD EPYC).", "r²SCAN+U single point with band energies (10 atoms, 648 k-points, bands at 165 k-points, spin-polarised): 17 s on 16 vCPUs (AMD EPYC).", "The learned potential PET-MAD, first guess at the structure, which DFT may not use (10 atoms): 9 s on 4 vCPUs (AMD EPYC).", "r²SCAN single point, 13 runs: from 3 s (10 atoms, 180 k-points, light settings) to 29 s (10 atoms, 180 k-points, spin-polarised, light settings) on 4 vCPUs (AMD EPYC), summing to 2.5 min.", "r²SCAN single point, 2 runs (20 atoms, spin-polarised, light settings): 17 s (90 k-points) and 22 s (96 k-points) on 16 vCPUs.", "r²SCAN relaxation, 2 runs (10 atoms, 5 steps): 13 s (300 k-points) and 25 s (648 k-points) on 16 vCPUs.", "r²SCAN single point with band energies (5 atoms, 1,296 k-points, bands at 283 k-points): 10 s on 4 vCPUs (AMD EPYC).", "The learned potential PET-OMat, relaxations of the shaken end members, with the choice of their supercell (80 atoms): 29 s on 4 vCPUs (Intel Xeon).", "icet and the learned potential PET-OMat, search for a special quasirandom structure, and its relaxation to start DFT from (80 atoms): 18 s on 4 vCPUs (Intel Xeon).", "r²SCAN+U relaxation, unconverged (80 atoms, 60 k-points, spin-polarised, 6 steps): 55 min on 32 vCPUs (AMD EPYC).", "Together these used 67 vCPU-hours.", "Its runs, timed or not, include those on its pure end members."]}}